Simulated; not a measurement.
{"formula": "Sr3Zn2Si3", "space_group": "Cmcm", "property": "plasma frequency and Fermi velocity", "method": {"name": "r²SCAN", "program": "The DFT code and BoltzTraP2 26.3.1", "known_error": "In our tests on 28 metals, its plasma frequencies missed the measured ones by 13% in the median and were mostly too high, most of all in the magnets Fe and FeSn, at 1.7 and 2.6 times the measured."}, "notes": ["BoltzTraP2 interpolated the bands from 114 irreducible k-points. The sums over the Fermi surface are at 300 K, without spin–orbit coupling. The plasma frequency is Drude's, unscreened. All electrons are taken to have one mean free path λ, which isn't calculated. Correlations that make electrons heavier are left out."], "values": {"plasma_frequency_eV": 2.18, "rms_fermi_velocity_1e5_m_per_s": 2.88, "resistivity_times_mean_free_path_1e-16_ohm_m2": 38.1, "lowest_plasma_frequency_eV": 1.51, "highest_plasma_frequency_eV": 2.9, "resistivity_times_mean_free_path_along_best_axis_1e-16_ohm_m2": 26.7, "resistivity_times_mean_free_path_along_worst_axis_1e-16_ohm_m2": 51.2}, "structure": {"cell": {"a": 4.329, "b": 11.585, "c": 15.861}, "sites": [["Sr", "4c", 0, 0.0449, 0.25], ["Sr", "8f", 0, 0.3451, 0.0972], ["Zn", "8f", 0, 0.3681, 0.617], ["Si", "4c", 0, 0.7552, 0.25], ["Si", "8f", 0, 0.0702, 0.0543]], "relaxed_in": "r²SCAN", "starting_structure": "a calculated one from the Alexandria database"}, "ground_state": {"method": "r²SCAN", "program": "dft", "energy_above_hull_meV_per_atom": 81, "magnetic_order": "none"}, "notes_on_the_results": {"notes": ["The plasma frequency is 2.90 eV along a, 1.89 along c and 1.51 along b, with a root mean square of 2.18. On their own k-mesh, these sums have 0.54 states per eV and atom at the Fermi level.", "The resistivity times λ is 26.7 × 10⁻¹⁶ Ω m² along a, 45.7 along c and 51.2 along b, with a harmonic mean of 38.1."]}, "run_times": {"this_property": ["r²SCAN single point with band energies, 3 runs (16 atoms, 120 k-points): from 13 s (bands at 50 k-points) to 38 s (bands at 320 k-points) on 16 vCPUs (AMD EPYC), summing to 68 s.", "BoltzTraP2, band interpolation and Boltzmann transport, 2 runs (16 atoms, 6 bands): 3 s (50 irreducible k-points) and 3 s (114 irreducible k-points) on 4 vCPUs (AMD EPYC).", "Together these used 19 vCPU-minutes."]}}